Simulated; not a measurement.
{"formula": "RbSr2US5", "space_group": "Immm", "property": "Bader charges", "method": {"name": "r²SCAN+rVV10, with Bader's analysis of the density", "program": "our DFT code", "known_error": "In our tests on over 100 crystals, our DFT code's and VASP's mean charges of an element differed by 0.01 e in the median, and by about 0.3 e at most, in perchlorates, where our DFT code's match a calculation with all the electrons."}, "notes": ["Sites are numbered by element in the order of the structure's list, and are given only where an element's atoms differ by 0.05 e or more.", "A Bader charge is not an oxidation state: in a salt it's usually smaller, and in an alloy it also counts how the atoms share the space.", "Our own script averages the atoms' charges, and gives any maximum of the density on a bond between two like atoms of a non-metal or metalloid to those atoms.", "The values leave out spin–orbit coupling.", "The remaining notes are on the crystal's structure and ground state.", "A partly filled 5f shell has several states in r²SCAN, and a calculation can end in one that is up to 0.1 eV per atom above the lowest, with another gap and another ranking of the magnetic orders.", "The ground state's moments on uranium are the spins alone, without the orbital moments that spin–orbit coupling brings. The real moments on uranium, and their order, may be quite different, or they may vanish.", "r²SCAN puts the filled 5f levels of uranium too high and the empty ones too low, so the real gap may be much wider than r²SCAN's.", "With spin–orbit coupling a gap in r²SCAN+rVV10 is usually too narrow, so it needn't be nearer the real one than the gap without.", "r²SCAN+rVV10 can choose the wrong magnetic order, or give one to a crystal that really has none."], "values": {"mean_charges_e": {"Rb": 0.85, "Sr": 1.56, "U": 2.14, "S": -1.22}, "charges_of_unlike_sites_e": {"S1": -1.14, "S2": -1.24}, "mean_basin_volumes_Å3": {"Rb": 30.7, "Sr": 20.2, "U": 17.7, "S": 35.1}}, "structure": {"cell": {"a": 5.09, "b": 7.396, "c": 14.142}, "sites": [["Rb", "2a", 0, 0, 0], ["Sr", "4j", 0.5, 0, 0.2892], ["U", "2c", 0.5, 0.5, 0], ["S", "2d", 0.5, 0, 0.5], ["S", "8l", 0, 0.2351, 0.3634]], "relaxed_in": "r²SCAN+rVV10", "starting_structure": "a calculated one from the Alexandria database"}, "ground_state": {"method": "r²SCAN+rVV10", "program": "our DFT code", "energy_above_hull_meV_per_atom": 55, "magnetic_order": "antiferromagnetic"}, "run_times": {"this_property": ["Our DFT code, r²SCAN+rVV10 single point with Bader charges (18 atoms, 96 k-points, spin-polarised): 1.8 min on 16 vCPUs (Intel Xeon)."]}}